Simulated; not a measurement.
{"formula": "Sr2BiGaS5", "space_group": "Cmc2_1", "property": "refractive index and optical absorption", "method": {"name": "r²SCAN+rVV10 by independent particles, moved to HSE06's gap, without excitons, local fields, phonons or spin–orbit coupling", "program": "dft", "known_error": "In our tests on 54 crystals with direct gaps over 1.2 eV, it missed the refractive index measured below the gap by 3% on average, while Abbe numbers were about a quarter too high, and absorption near the edge was often only half the measured."}, "notes": ["If p, d or f levels of Bi form a band edge, spin–orbit coupling mixes them, which can brighten a weak or forbidden transition, though not one that parity forbids, and can shrink the spread between polarisations.", "The onsets share the error of HSE06's gap. In our tests on 150 semiconductors to which it gave 1 to 4 eV, HSE06 missed the measured gap by 0.3 eV on average, and was up to about 1 eV too narrow in ionic ones."], "caution": "Some of these results are doubtful; see the notes after them.", "values": {"refractive_index_at_long_wavelengths": 2.53, "electronic_permittivity": 6.41, "refractive_index_at_589_nm": 2.71, "refractive_index_at_589_nm_by_polarisation": {"along a": 2.76, "along b": 2.68, "along c": 2.69}, "birefringence_at_long_wavelengths": 0.069, "birefringence_at_589_nm": 0.082, "abbe_number": null, "onset_of_direct_absorption_at_1_per_μm_eV": 2.73, "onset_above_band_gap_eV": 0.44, "onset_of_direct_absorption_at_10_per_μm_eV": 3.61, "direct_absorption_at_589_nm_per_μm": 0, "efficiency_of_an_ideal_solar_cell_0.5_μm_thick_by_direct_absorption_percent": 6.9}, "structure": {"cell": {"a": 3.958, "b": 17.678, "c": 12.447}, "sites": [["Sr", "4a", 0, 0.1125, 0], ["Sr", "4a", 0, 0.1258, 0.3531], ["Bi", "4a", 0, 0.2044, 0.6498], ["Ga", "4a", 0, 0.4492, 0.2617], ["S", "4a", 0, 0.0275, 0.6642], ["S", "4a", 0, 0.2875, 0.9975], ["S", "4a", 0, 0.3242, 0.3153], ["S", "4a", 0, 0.3506, 0.6747], ["S", "4a", 0, 0.4922, 0.9203]], "relaxed_in": "r²SCAN+rVV10", "starting_structure": "a calculated one from the Alexandria database"}, "ground_state": {"method": "r²SCAN+rVV10", "program": "dft", "energy_above_hull_meV_per_atom": 4, "magnetic_order": "none"}, "notes_on_the_results": {"notes": ["Every transition is moved up by 0.55 eV, which makes the least direct gap 2.63 eV, as in HSE06. The band gap in HSE06 is 2.29 eV, and without phonons nothing is absorbed between the two.", "The transition across r²SCAN+rVV10's least direct gap, at Γ, is weak: its Kane energy 2|p|²/m is 0.77 eV, as a mean over polarisations (0.00 along a, 2.3 along b and 0.00 along c). The first transition at that point whose mean Kane energy is 1 eV or more lies 1.22 eV higher.", "Some polarisation reaches 1 per μm at 2.64 eV, and at 2.95 eV all of them do, a spread of 0.31 eV. By axis, it is first reached at 2.95 eV along a, 2.64 eV along b and 2.87 eV along c.", "Up to 10 eV, the mean ε₂, smoothed, has a peak of 12 at 4.9 eV.", "The mean index rises by 0.1743 from 656 to 486 nm, for an Abbe number of 9.8, which doesn't count, since the crystal absorbs at or near those wavelengths.", "Sunlight (AM1.5G) offers 9.1 mA/cm² above the band gap of 2.29 eV, of which a film 500 nm thick on a mirror, with no reflection at its front, absorbs 3.8 by direct transitions. With only the radiative loss of a perfect absorber with that gap, a film's efficiency would be 6.9%. With so indirect a gap a real film also absorbs with a phonon's help, as silicon does, and could be far more efficient.", "Spin–orbit coupling, which is left out, narrows the least direct gap by 0.16 eV, and may move the onsets by as much.", "The remaining notes are on the crystal's structure and ground state.", "Spin–orbit coupling narrows the gap in r²SCAN+rVV10 little, if at all. In our tests on such compounds of Pb, Bi or Po, that gap was typically 20 to 30% narrower than HSE06's, which may itself be too wide."]}, "run_times": {"this_property": ["HSE06 single point with band energies (18 atoms, 24 k-points, bands at 3 k-points): 64 s on 16 vCPUs (AMD EPYC).", "r²SCAN+rVV10 single point with independent-particle optics, 2 runs (18 atoms, 81 k-points): 33 s (1 k-point for the optics, 51 empty bands) and 4.4 min (100 empty bands) on 16 vCPUs (AMD EPYC).", "Together these used 96 vCPU-minutes."]}}